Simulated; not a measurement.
{"formula": "CsMgMoCl6", "space_group": "P312", "property": "refractive index and optical absorption", "method": {"name": "r²SCAN+U+rVV10 by independent particles, moved to HSE06's gap, without excitons, local fields, phonons or spin–orbit coupling", "program": "dft", "known_error": "We have no test on magnets, and in our tests on 54 other crystals with direct gaps over 1.2 eV, it missed the refractive index measured below the gap by 3% on average."}, "notes": ["In a magnet one shift for all transitions is crude, and those within an ion's own shell, which colour many such crystals, are missing.", "The onsets share the error of HSE06's gap. In our one test on a magnet of a 4d or 5d metal HSE06's gap was about 2 eV wider than the measured one, and in 44 magnetic insulators of 3d metals it missed by 0.7 eV on average.", "Coordinates of k are in the reciprocal axes of the conventional cell.", "The remaining notes are on the crystal's structure and ground state.", "r²SCAN+U+rVV10 can choose the wrong magnetic order, or give one to a crystal that really has none."], "caution": "The crystal's structure or ground state is in some doubt; see the notes after the results.", "structure": {"cell": {"a": 6.4, "c": 7.844}, "sites": [["Cs", "1a", 0, 0, 0], ["Mg", "1d", "1/3", "2/3", 0.5], ["Mo", "1f", "2/3", "1/3", 0.5], ["Cl", "6l", 0.364, 0.0028, 0.68]], "relaxed_in": "r²SCAN+U+rVV10 (U = 2.7 eV on Mo)", "starting_structure": "a calculated one from the Alexandria database"}, "values": {"refractive_index_at_long_wavelengths": 1.72, "electronic_permittivity": 2.97, "refractive_index_at_589_nm": 1.76, "refractive_index_at_589_nm_by_polarisation": {"across c": 1.76, "along c": 1.75}, "birefringence_at_long_wavelengths": 0.007, "birefringence_at_589_nm": 0.01, "abbe_number": 30, "onset_of_direct_absorption_at_1_per_μm_eV": 4.14, "onset_above_band_gap_eV": 0.42, "onset_of_direct_absorption_at_10_per_μm_eV": 5.32, "direct_absorption_at_589_nm_per_μm": 0, "efficiency_of_an_ideal_solar_cell_0.5_μm_thick_by_direct_absorption_percent": 0.0}, "ground_state": {"method": "r²SCAN+U+rVV10", "program": "dft", "energy_above_hull_meV_per_atom": 29, "magnetic_order": "ferromagnetic", "kind_of_order_is_decided_in_this_method": false}, "notes_on_the_results": {"notes": ["Every transition is moved up by 0.18 eV, which makes the least direct gap 4.12 eV, as in HSE06. The band gap in HSE06 is 3.72 eV, and without a phonon or the flip of a spin nothing is absorbed between the two.", "The transition across r²SCAN+U+rVV10's least direct gap, at a point near k = (0.5, −0.25, 0.25), is weak: its Kane energy 2|p|²/m is 0.02 eV, as a mean over polarisations (0.01 across c and 0.02 along c). The first transition at that point whose mean Kane energy is 1 eV or more lies 1.76 eV higher.", "The polarisations' onsets lie close together: their spread, from where one reaches 1 per μm to where all do, is 0.01 eV.", "Up to 11 eV, the mean ε₂, smoothed by 0.1 eV, has peaks of 0.30 at 4.3 eV, 3.0 at 5.9 eV and 3.2 at 6.8 eV.", "The remaining notes are on the crystal's structure and ground state.", "The magnetic order is undecided, since the lowest states are too close to rank with confidence.", "The gap depends on the order: in r²SCAN+U+rVV10 and on the same k-points, another state, with opposed spins and no net moment, has a gap that is 0.10 eV wider.", "The gap in r²SCAN+U+rVV10 may be too narrow, but a U on Mo or W can also open a gap in a crystal that is really a metal."]}, "run_times": {"this_property": ["HSE06 single point with band energies (9 atoms, 3×3×3 k-mesh, bands at 5 k-points, spin-polarised): 57 s on 16 vCPUs (Intel Xeon).", "PBEsol+U single point (9 atoms, 12 k-points, spin-polarised): 15 s on 4 vCPUs (Intel Xeon).", "HSE06 single point (9 atoms, 3×3×3 k-mesh, spin-polarised): 22 s on 16 vCPUs (Intel Xeon).", "r²SCAN+U+rVV10 single point with independent-particle optics (9 atoms, 180 k-points, 93 bands, k·p interpolation between the k-points, spin-polarised): 37 s on 16 vCPUs (Intel Xeon).", "r²SCAN+U+rVV10 single point with independent-particle optics (9 atoms, 180 k-points, 1 k-point for the optics, 29 empty bands, spin-polarised): 31 s on 16 vCPUs (Intel Xeon).", "Together these used 40 vCPU-minutes."]}}